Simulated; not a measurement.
{"title": "The residual resistivity of NiSi2 (fluorite) with Ge on sites of Si, 2.9 for each 100 of all its sites, which is 4% of its Si sites", "composition, at.%": {"Ni": 33.3, "Si": 63.8, "Ge": 2.9}, "the perfect crystal": "NiSi2 (fluorite), Fm-3m (225)", "series": ["The residual resistivity of NiSi2 (fluorite) with Ge on sites of Si", "The residual resistivity of NiSi2 (fluorite) with defects, about 3 for each 100 of all the crystal's sites", "The residual resistivity of silicides with Ge on sites of Si, about 3 for each 100 of all the crystal's sites"], "method": "The Kubo–Greenwood formula, summed by our own script on the levels and velocities of plane-wave PAW DFT in VASP 6.6.1, in r²SCAN, PBEsol and LDA, all on structures that PBEsol relaxed at 400 eV on 2×2×2 k-points. Each method has one self-consistent run on each cell, on 8 other inequivalent k-points, at 400 eV, with a Gaussian smearing of 0.1 eV and the PBE PAW datasets Si, Ni and Ge. These cells have no spin, since PBEsol, begun with parallel moments, had kept none over 0.15 μB by the end of its relaxation, though its iterations can lose weak ones. A periodic cell conducts perfectly by itself, so each one's conductivity, as a mean over directions, was summed with an added scattering rate η of 0.1 to 0.5 eV (a Lorentzian's half width), and fitted to 1/(ρ + aη) + cη. The result is the cells' mean ρ, and the extrapolation is our own. The atoms are at rest, so it leaves out phonons, as well as grain boundaries, surfaces, spin–orbit coupling and localisation beyond the cell.", "structures found by": "Three supercells of different shapes each had 69 Ni and 138 Si sites. In each, 6 random Si atoms were replaced by Ge. Each cell was shaken and relaxed on the learned potential PET-MAD, and PBEsol then relaxed its atoms and its cell. The disorder is frozen in, and wasn't annealed. We didn't calculate whether the crystal would hold so much, or would hold it in this form, so a real film may instead have other defects, clusters or a second phase.", "our tests": "We compared about 680 of our results with about 3 defects for each 100 sites, in PBEsol, with the dilute limit by another method and program, which they needn't match exactly. In hosts with ample carriers, about 530 defects with no spin gave a median of 0.99 times that limit, with four fifths between 0.78 and 1.22 times, and all between 0.3 and 2.5. Another 70 weak scatterers, whose limit is under 5 µΩ·cm, gave 0.8 to 2.3 times, and 34 that were run with spin 0.2 to 1.9. In semimetals and other hosts with few carriers, 46 gave 0.1 to 3.3 times. That leaves out the cases that we call unresolved and ten whose guests lay in another place, and no larger amount was compared. The functionals share these errors, so their spread is no bound on them.", "lab check": "This method narrowly passed its lab check on crystals. r²SCAN (or PBEsol, for three with moments) was off by a factor of 1.32 on average, where our limit for passing is 1.35, against the measured residual resistivities of 21 crystals with 2 to 26% of vacancies or solutes. It gave 0.6 to 1.3 times the measured value, but 3.5 times for one nitride whose perfect crystal is unstable. It put in the right order all ten pairs that differ only in amount, and whose measured values differ by over 20%. None had interstitials or exchanged atoms, and none was of NiAl, TiN, Ru, Mo, Rh or Ir.", "doubts": ["The perfect crystal should give zero, but gives 1.5 µΩ·cm in r²SCAN, 0.89 µΩ·cm in PBEsol and 0.79 µΩ·cm in LDA, as the fit can take low transitions between a crystal's own bands for scattering. This value may be too high by about as much.", "Some of these results are doubtful; see the notes after them."], "the methods' range, as % of their mean": 22, "each element's rough share of the states at the Fermi level within the atoms' spheres, in r²SCAN, %": {"Ni": 65, "Si": 32, "Ge": 3}, "the first cell": {"vectors, Å": [[5.382, -8.086, 8.087], [-10.829, -8.146, -2.712], [8.087, -8.11, -10.816]], "atoms, Å": [["Si", 4.03, -12.17, -6.76], ["Si", 4.03, -12.14, -9.48], ["Si", 6.74, -9.46, -6.76], ["Si", 6.74, -9.47, -9.47], ["Si", -1.41, -14.9, -9.47], ["Si", 1.29, -17.61, -6.77], ["Si", 4.02, -14.87, -4.07], ["Si", 4.02, -14.88, -6.75], ["Si", 6.73, -12.16, -4.07], ["Si", 6.74, -12.15, -6.76], ["Si", -1.39, -17.59, -6.78], ["Si", -1.4, -17.6, -9.48], ["Si", 1.31, -14.88, -6.74], ["Si", 4.0, -17.58, -4.09], ["Si", 6.72, -14.86, -1.37], ["Si", 6.73, -14.87, -4.08], ["Si", 9.42, -12.16, -4.1], ["Si", 1.31, -17.58, -4.07], ["Si", 6.71, -17.56, -1.39], ["Si", 4.04, -6.76, -6.76], ["Si", 9.42, -14.88, -1.38], ["Si", 1.3, -20.28, -1.37], ["Si", 1.32, -20.29, -4.08], ["Si", 4.0, -17.57, -1.37], ["Si", -1.39, -12.18, -9.47], ["Si", 1.34, -9.47, -6.76], ["Si", -1.4, -14.89, -6.77], ["Si", 1.33, -12.17, -4.09], ["Si", 1.32, -12.17, -6.77], ["Si", 4.05, -9.45, -4.07], ["Si", 4.03, -9.47, -6.77], ["Si", -4.09, -14.9, -6.77], ["Si", -4.1, -14.9, -9.47], ["Si", -1.39, -12.17, -6.75], ["Si", 1.31, -14.88, -4.08], ["Si", 4.06, -12.16, -1.37], ["Si", 4.03, -12.16, -4.08], ["Si", 6.73, -9.44, -1.37], ["Si", 6.71, -9.44, -4.08], ["Si", -1.4, -14.9, -4.08], ["Si", 1.31, -17.57, -1.38], ["Si", 4.04, -14.88, 1.35], ["Si", 4.03, -14.88, -1.4], ["Si", 6.72, -12.15, 1.34], ["Si", 6.7, -12.15, -1.38], ["Si", -1.4, -17.58, -1.37], ["Si", -1.4, -17.57, -4.08], ["Si", 1.31, -14.9, -1.37], ["Si", 6.7, -14.87, 1.33], ["Si", -6.79, -12.2, -6.77], ["Si", 9.42, -12.14, 1.35], ["Si", -4.08, -9.49, -6.76], ["Si", -4.09, -12.19, -6.78], ["Si", -1.37, -9.48, -4.05], ["Si", -1.37, -9.48, -6.77], ["Si", 1.35, -6.76, -4.06], ["Si", -1.39, -12.18, -4.08], ["Si", 1.33, -9.43, -1.37], ["Si", 1.33, -9.46, -4.07], ["Si", 4.04, -6.75, -1.36], ["Si", 4.03, -6.76, -4.07], ["Si", -4.09, -12.19, -4.07], ["Si", -1.4, -14.89, -1.38], ["Si", 4.04, -9.44, 1.33], ["Si", 4.03, -9.45, -1.37], ["Si", -4.09, -14.89, -1.37], ["Si", -4.1, -14.89, -4.08], ["Si", -1.41, -12.18, -1.37], ["Si", 1.32, -14.91, 1.32], ["Si", 4.03, -12.15, 4.03], ["Si", 4.05, -12.16, 1.33], ["Si", 6.72, -9.44, 4.04], ["Si", 6.73, -9.44, 1.33], ["Si", -1.4, -14.89, 1.33], ["Si", 1.34, -4.06, -4.06], ["Si", -6.78, -9.5, -4.06], ["Si", -1.41, -17.58, 1.32], ["Si", -4.06, -6.79, -4.05], ["Si", -4.08, -9.49, -4.07], ["Si", -1.36, -6.76, -1.36], ["Si", -1.37, -6.77, -4.07], ["Si", 1.35, -4.05, -1.36], ["Si", -4.09, -12.19, -1.38], ["Si", -1.38, -9.45, 1.35], ["Si", -1.38, -9.47, -1.4], ["Si", 1.34, -6.75, 1.34], ["Si", 1.33, -6.75, -1.37], ["Si", -6.79, -12.19, -1.37], ["Si", -6.79, -12.2, -4.08], ["Si", -4.07, -9.49, -1.36], ["Si", -1.41, -12.17, 1.3], ["Si", 1.33, -9.44, 4.04], ["Si", 1.32, -9.43, 1.33], ["Si", 4.04, -6.74, 4.04], ["Si", 4.04, -6.75, 1.33], ["Si", -4.08, -12.18, 1.33], ["Si", -1.41, -14.91, 4.03], ["Si", -4.04, -4.05, -1.36], ["Si", 1.34, -12.15, 4.05], ["Si", 4.03, -9.44, 6.73], ["Si", 4.04, -9.43, 4.04], ["Si", -4.1, -14.88, 4.03], ["Si", -4.09, -14.89, 1.32], ["Si", -9.49, -9.5, -4.07], ["Si", -6.77, -6.79, -1.38], ["Si", -6.78, -9.49, -1.37], ["Si", -4.08, -6.77, -1.4], ["Si", 6.74, -12.16, -9.47], ["Si", -1.36, -4.06, -1.36], ["Si", -9.49, -9.51, -1.37], ["Si", -4.09, -9.49, 1.32], ["Si", 6.72, -14.87, -6.76], ["Si", -1.35, -6.76, 1.33], ["Si", 9.43, -12.16, -6.77], ["Si", 1.34, -4.05, 1.34], ["Si", 1.31, -17.63, -9.48], ["Si", 3.97, -20.28, -6.79], ["Si", 6.71, -17.57, -4.06], ["Si", -1.38, -9.43, 4.03], ["Si", 9.42, -14.86, -4.07], ["Si", 1.33, -6.75, 4.04], ["Si", 1.31, -20.3, -6.78], ["Si", -6.79, -12.19, 1.32], ["Si", 4.02, -17.59, -6.75], ["Si", 6.68, -20.25, -4.08], ["Si", 4.04, -9.47, -9.46], ["Si", 9.42, -17.55, -4.08], ["Si", 12.13, -14.85, -1.37], ["Si", 12.13, -14.86, -4.09], ["Si", 4.0, -20.28, -4.07], ["Si", -1.41, -14.91, -12.17], ["Si", 1.32, -12.15, -9.46], ["Ni", -0.08, -16.29, -10.86], ["Ni", 2.67, -13.47, -10.89], ["Ni", 5.39, -10.81, -10.82], ["Ni", -0.05, -18.96, -8.13], ["Ni", 2.65, -16.3, -8.06], ["Ni", 5.41, -13.48, -8.09], ["Ni", 8.09, -10.81, -8.12], ["Ni", 2.65, -18.94, -5.42], ["Ni", 5.37, -16.22, -5.41], ["Ni", 8.08, -13.52, -5.42], ["Ni", 5.34, -18.91, -2.73], ["Ni", 8.07, -16.21, -2.72], ["Ni", 10.81, -13.53, -2.75], ["Ni", -2.74, -13.55, -10.81], ["Ni", -2.75, -16.25, -8.13], ["Ni", -0.07, -13.49, -8.08], ["Ni", 2.68, -10.81, -8.11], ["Ni", 5.4, -8.12, -8.11], ["Ni", -0.05, -16.24, -5.43], ["Ni", 2.67, -13.52, -5.42], ["Ni", 5.38, -10.81, -5.42], ["Ni", -0.02, -18.91, -2.7], ["Ni", 2.66, -16.23, -2.74], ["Ni", 5.38, -13.52, -2.74], ["Ni", 8.05, -10.77, -2.75], ["Ni", 5.37, -16.23, -0.03], ["Ni", 8.04, -13.53, 0.01], ["Ni", -5.44, -13.55, -8.12], ["Ni", -2.74, -10.83, -8.11], ["Ni", -2.75, -13.54, -5.42], ["Ni", -0.03, -10.82, -5.42], ["Ni", 2.69, -8.11, -5.42], ["Ni", -2.76, -16.24, -2.72], ["Ni", -0.07, -13.57, -2.76], ["Ni", 2.72, -10.78, -2.75], ["Ni", 5.38, -8.09, -2.71], ["Ni", -0.05, -16.24, -0.03], ["Ni", 2.74, -13.59, -0.03], ["Ni", 5.38, -10.79, -0.02], ["Ni", 5.38, -13.51, 2.69], ["Ni", 8.07, -10.79, 2.69], ["Ni", -5.44, -10.84, -5.42], ["Ni", -2.71, -8.15, -5.4], ["Ni", -5.44, -13.54, -2.72], ["Ni", -2.74, -10.84, -2.73], ["Ni", -0.02, -8.1, -2.73], ["Ni", 2.69, -5.4, -2.71], ["Ni", -2.75, -13.54, -0.03], ["Ni", -0.08, -10.75, -0.03], ["Ni", 2.69, -8.09, -0.01], ["Ni", -2.76, -16.24, 2.67], ["Ni", -0.04, -13.6, 2.69], ["Ni", 2.72, -10.76, 2.71], ["Ni", 5.38, -8.09, 2.69], ["Ni", 5.38, -10.8, 5.39], ["Ni", -8.13, -10.85, -2.72], ["Ni", -5.42, -8.16, -2.72], ["Ni", -2.7, -5.42, -2.71], ["Ni", -5.43, -10.85, -0.03], ["Ni", -2.7, -8.14, -0.06], ["Ni", 0.0, -5.4, -0.01], ["Ni", -5.44, -13.54, 2.67], ["Ni", -2.76, -10.79, 2.66], ["Ni", -0.02, -8.09, 2.69], ["Ni", 2.69, -5.4, 2.69], ["Ni", -2.79, -13.55, 5.41], ["Ni", 0.0, -10.76, 5.41], ["Ni", 2.69, -8.09, 5.39], ["Ni", 0.0, -0.01, -0.01], ["Ge", 1.29, -14.89, -9.48], ["Ge", 9.43, -12.15, -1.37], ["Ge", 1.33, -12.17, 1.35], ["Ge", 1.32, -12.17, -1.4], ["Ge", -1.38, -12.17, 4.04], ["Ge", 4.04, -14.88, -9.47]]}, "notes_on_the_results": {"doubts": ["In r²SCAN, PBEsol and LDA a higher range of η moves the value by over 20%."]}, "run_times": ["relaxations with the learned potential PET-MAD, and not DFT, 4 runs (207 atoms): 22 to 50 s each on 4 vCPUs (AMD EPYC, Intel Xeon).", "PBEsol test for moments, in VASP, 4 runs (207 atoms): 939 to 2,035 s each on 32 vCPUs (AMD EPYC, Intel Xeon).", "PBEsol relaxation, in VASP, 4 runs (207 atoms): 783 to 2,392 s each on 32 vCPUs (AMD EPYC, Intel Xeon).", "r²SCAN single point with optical matrix elements, in VASP, 6 runs (207 atoms): 1,593 to 4,129 s each on 32 vCPUs (AMD EPYC).", "PBEsol single point with optical matrix elements, in VASP, 6 runs (207 atoms): 1,068 to 1,808 s each on 32 vCPUs (AMD EPYC, Intel Xeon).", "LDA single point with optical matrix elements, in VASP, 6 runs (207 atoms): 1,118 to 2,445 s each on 32 vCPUs (AMD EPYC, Intel Xeon)."]}